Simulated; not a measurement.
{"formula": "C14H19NO3", "space_group": "Cc", "property": "electric field gradients and quadrupole couplings", "method": {"name": "r²SCAN+rVV10", "program": "dft", "known_error": "In our tests on 74 crystals, 83 quadrupole couplings of various elements lay typically 10% from the measured ones, and within 25% four times in five, though small ones can be far off."}, "notes": ["The gradients are for atoms at rest. Vzz is the tensor's principal value of largest size. A coupling is the size of eQVzz/h, for the isotope's tabulated quadrupole moment Q (Stone, IAEA, INDC(NDS)-0833, 2021). A site's number counts its element's sites in the structure's order.", "Our tests had no ²H, and no ¹⁴N in a molecule. Where water or a CH₃, NH₃ or NH₄ group turns, a measured coupling is an average, and can be far smaller.", "The remaining notes are on the crystal's structure and ground state.", "In a crystal of molecules, the gap in r²SCAN+rVV10 was typically 35 to 45% narrower than by G₀W₀ in our tests."], "caution": "Some of these results are doubtful; see the notes after them.", "structure": {"cell": {"a": 10.802, "b": 15.234, "c": 7.873, "beta": 108.15}, "sites": [["C", "4a", 0, 0.0228, 0], ["C", "4a", 0.0238, 0.4602, 0.6084], ["C", "4a", 0.0388, 0.2939, 0.4273], ["C", "4a", 0.0609, 0.2007, 0.9854], ["C", "4a", 0.1026, 0.0597, 0.1348], ["C", "4a", 0.1327, 0.1486, 0.1304], ["C", "4a", 0.1512, 0.4301, 0.5805], ["C", "4a", 0.1573, 0.3302, 0.5727], ["C", "4a", 0.2964, 0.1432, 0.4122], ["C", "4a", 0.3131, 0.4563, 0.2097], ["C", "4a", 0.4056, 0.076, 0.9631], ["C", "4a", 0.4254, 0.425, 0.36], ["C", "4a", 0.4114, 0.1758, 0.9536], ["C", "4a", 0.4584, 0.3367, 0.3543], ["H", "4a", 0.0224, 0.468, 0.1117], ["H", "4a", 0.023, 0.4363, 0.7396], ["H", "4a", 0.0425, 0.3158, 0.2961], ["H", "4a", 0.0427, 0.2221, 0.4258], ["H", "4a", 0.1586, 0.0188, 0.2442], ["H", "4a", 0.1566, 0.4575, 0.4548], ["H", "4a", 0.167, 0.3081, 0.0523], ["H", "4a", 0.1592, 0.3035, 0.7028], ["H", "4a", 0.2286, 0.1149, 0.4757], ["H", "4a", 0.2477, 0.311, 0.5478], ["H", "4a", 0.2841, 0.4353, 0.8437], ["H", "4a", 0.3158, 0.0556, 0.9885], ["H", "4a", 0.3542, 0.0912, 0.3786], ["H", "4a", 0.328, 0.2008, 0.8461], ["H", "4a", 0.3611, 0.1896, 0.5016], ["H", "4a", 0.4027, 0.0483, 0.8332], ["H", "4a", 0.4013, 0.2962, 0.2455], ["H", "4a", 0.4037, 0.2028, 0.0785], ["H", "4a", 0.4801, 0.4534, 0.0063], ["O", "4a", 0.0845, 0.2869, 0.9707], ["O", "4a", 0.2278, 0.1914, 0.2564], ["O", "4a", 0.268, 0.4087, 0.0749], ["N", "4a", 0.2635, 0.4641, 0.7212]], "relaxed_in": "r²SCAN+rVV10", "starting_structure": "a measured one from the Crystallography Open Database"}, "values": {"sites": {"C1": {"Vzz_1e21_V_per_m2": 2.46, "asymmetry": 0.05}, "C2": {"Vzz_1e21_V_per_m2": -0.4, "asymmetry": 0.6}, "C3": {"Vzz_1e21_V_per_m2": 0.36, "asymmetry": 0.93}, "C4": {"Vzz_1e21_V_per_m2": -3.12, "asymmetry": 0.29}, "C5": {"Vzz_1e21_V_per_m2": 1.88, "asymmetry": 0.33}, "C6": {"Vzz_1e21_V_per_m2": -3.05, "asymmetry": 0.42}, "C7": {"Vzz_1e21_V_per_m2": 3.01, "asymmetry": 0.23}, "C8": {"Vzz_1e21_V_per_m2": -0.58, "asymmetry": 0.68}, "C9": {"Vzz_1e21_V_per_m2": 4.63, "asymmetry": 0.12}, "C10": {"Vzz_1e21_V_per_m2": 3.49, "asymmetry": 0.41}, "C11": {"Vzz_1e21_V_per_m2": 0.31, "asymmetry": 0.93}, "C12": {"Vzz_1e21_V_per_m2": 1.76, "asymmetry": 0.71}, "C13": {"Vzz_1e21_V_per_m2": -0.42, "asymmetry": 0.43}, "C14": {"Vzz_1e21_V_per_m2": 2.5, "asymmetry": 0.13}, "H1": {"Vzz_1e21_V_per_m2": 2.72, "asymmetry": 0.02, "isotope": "2H", "quadrupole_coupling_size_MHz": 0.188, "highest_NQR_line_MHz": 0.142}, "H2": {"Vzz_1e21_V_per_m2": 2.66, "asymmetry": 0.02, "isotope": "2H", "quadrupole_coupling_size_MHz": 0.184, "highest_NQR_line_MHz": 0.139}, "H3": {"Vzz_1e21_V_per_m2": 2.7, "asymmetry": 0.02, "isotope": "2H", "quadrupole_coupling_size_MHz": 0.187, "highest_NQR_line_MHz": 0.141}, "H4": {"Vzz_1e21_V_per_m2": 2.78, "asymmetry": 0.02, "isotope": "2H", "quadrupole_coupling_size_MHz": 0.192, "highest_NQR_line_MHz": 0.145}, "H5": {"Vzz_1e21_V_per_m2": 2.91, "asymmetry": 0.09, "isotope": "2H", "quadrupole_coupling_size_MHz": 0.201, "highest_NQR_line_MHz": 0.155}, "H6": {"Vzz_1e21_V_per_m2": 2.67, "asymmetry": 0.06, "isotope": "2H", "quadrupole_coupling_size_MHz": 0.184, "highest_NQR_line_MHz": 0.141}, "H7": {"Vzz_1e21_V_per_m2": 3.64, "asymmetry": 0.1, "isotope": "2H", "quadrupole_coupling_size_MHz": 0.252, "highest_NQR_line_MHz": 0.195}, "H8": {"Vzz_1e21_V_per_m2": 2.65, "asymmetry": 0.03, "isotope": "2H", "quadrupole_coupling_size_MHz": 0.183, "highest_NQR_line_MHz": 0.139}, "H9": {"Vzz_1e21_V_per_m2": 2.67, "asymmetry": 0.09, "isotope": "2H", "quadrupole_coupling_size_MHz": 0.185, "highest_NQR_line_MHz": 0.142}, "H10": {"Vzz_1e21_V_per_m2": 2.75, "asymmetry": 0.02, "isotope": "2H", "quadrupole_coupling_size_MHz": 0.19, "highest_NQR_line_MHz": 0.144}, "H11": {"Vzz_1e21_V_per_m2": 3.17, "asymmetry": 0.21, "isotope": "2H", "quadrupole_coupling_size_MHz": 0.219, "highest_NQR_line_MHz": 0.176}, "H12": {"Vzz_1e21_V_per_m2": 2.72, "asymmetry": 0.01, "isotope": "2H", "quadrupole_coupling_size_MHz": 0.188, "highest_NQR_line_MHz": 0.142}, "H13": {"Vzz_1e21_V_per_m2": 2.73, "asymmetry": 0.09, "isotope": "2H", "quadrupole_coupling_size_MHz": 0.189, "highest_NQR_line_MHz": 0.146}, "H14": {"Vzz_1e21_V_per_m2": 2.76, "asymmetry": 0.02, "isotope": "2H", "quadrupole_coupling_size_MHz": 0.191, "highest_NQR_line_MHz": 0.144}, "H15": {"Vzz_1e21_V_per_m2": 2.8, "asymmetry": 0.1, "isotope": "2H", "quadrupole_coupling_size_MHz": 0.193, "highest_NQR_line_MHz": 0.15}, "H16": {"Vzz_1e21_V_per_m2": 2.71, "asymmetry": 0.02, "isotope": "2H", "quadrupole_coupling_size_MHz": 0.187, "highest_NQR_line_MHz": 0.141}, "H17": {"Vzz_1e21_V_per_m2": 2.93, "asymmetry": 0.06, "isotope": "2H", "quadrupole_coupling_size_MHz": 0.202, "highest_NQR_line_MHz": 0.155}, "H18": {"Vzz_1e21_V_per_m2": 2.78, "asymmetry": 0.02, "isotope": "2H", "quadrupole_coupling_size_MHz": 0.192, "highest_NQR_line_MHz": 0.145}, "H19": {"Vzz_1e21_V_per_m2": 2.88, "asymmetry": 0.08, "isotope": "2H", "quadrupole_coupling_size_MHz": 0.199, "highest_NQR_line_MHz": 0.153}, "O1": {"Vzz_1e21_V_per_m2": 15.4, "asymmetry": 0.7, "isotope": "17O", "quadrupole_coupling_size_MHz": 9.53, "highest_NQR_line_MHz": 2.65}, "O2": {"Vzz_1e21_V_per_m2": 17.3, "asymmetry": 0.71, "isotope": "17O", "quadrupole_coupling_size_MHz": 10.7, "highest_NQR_line_MHz": 2.97}, "O3": {"Vzz_1e21_V_per_m2": -14.6, "asymmetry": 0.49, "isotope": "17O", "quadrupole_coupling_size_MHz": 9.02, "highest_NQR_line_MHz": 2.59}, "N": {"Vzz_1e21_V_per_m2": -6.93, "asymmetry": 0.28, "Vzz_axis": "at 85° to the line to its nearest atom, an H", "isotope": "14N", "quadrupole_coupling_size_MHz": 3.42, "highest_NQR_line_MHz": 2.81}}}, "ground_state": {"method": "r²SCAN+rVV10", "program": "dft", "energy_above_hull_meV_per_atom": 135, "magnetic_order": "none"}, "notes_on_the_results": {"notes": ["By Löwdin's projections, N's p orbital along the axis of Vzz holds 1.59 electrons, and the two across it 1.24 each on average. These counts move charge from anions to cations, so they compare only between sites with like neighbours, and to about 0.03 electron. In our tests such counts followed large changes of a gradient, but not always those of about 10%.", "Where the asymmetry is near 1, Vzz's sign and axis say little.", "The remaining notes are on the crystal's structure and ground state.", "Its volume ends 6% smaller than in the measured structure from which it began. The calculation leaves out thermal and zero-point expansion."]}, "run_times": {"this_property": ["r²SCAN+rVV10 single point with electric field gradients (74 atoms, 80 k-points): 43 s on 16 vCPUs (Intel Xeon).", "r²SCAN+rVV10 single point (74 atoms, 80 k-points): 71 s on 16 vCPUs (Intel Xeon).", "Together these used 30 vCPU-minutes."]}}